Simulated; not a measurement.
{"formula": "ZrPdSi3", "space_group": "P2/m", "property": "Bader charges", "method": {"name": "r²SCAN, with Bader's analysis of the density", "program": "our DFT code", "known_error": "In our tests on over 100 crystals, our DFT code's and VASP's mean charges of an element differed by 0.01 e in the median, and by about 0.3 e at most, in perchlorates, where our DFT code's match a calculation with all the electrons."}, "notes": ["Sites are numbered by element in the order of the structure's list, and are given only where an element's atoms differ by 0.05 e or more.", "A Bader charge is not an oxidation state: in a salt it's usually smaller, and in an alloy it also counts how the atoms share the space.", "Our own script averages the atoms' charges, and gives any maximum of the density on a bond between two like atoms of a non-metal or metalloid to those atoms.", "Electrons between the atoms, as in an electride, count as an atom's unless the density has a maximum there."], "values": {"mean_charges_e": {"Zr": 1.59, "Pd": -1.47, "Si": -0.04}, "charges_of_unlike_sites_e": {"Si1": 0.25, "Si2": 0.27, "Si3": -0.64}, "mean_basin_volumes_Å3": {"Zr": 14.9, "Pd": 20.4, "Si": 15.8}}, "structure": {"cell": {"a": 4.103, "b": 3.806, "c": 10.743, "beta": 99.98}, "sites": [["Zr", "2m", 0.1883, 0, 0.3577], ["Pd", "2n", 0.3546, 0.5, 0.7717], ["Si", "2m", 0.4522, 0, 0.1042], ["Si", "2n", 0.073, 0.5, 0.1114], ["Si", "2n", 0.2749, 0.5, 0.5535]], "relaxed_in": "r²SCAN", "starting_structure": "a calculated one from the Alexandria database"}, "ground_state": {"method": "r²SCAN", "program": "our DFT code", "energy_above_hull_meV_per_atom": 98, "magnetic_order": "none"}, "run_times": {"this_property": ["Our DFT code, r²SCAN single point with Bader charges (10 atoms, 528 k-points): 20 s on 16 vCPUs (Intel Xeon)."]}}